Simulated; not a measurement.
{"formula": "AgMo2O2(PO4)(P2O7)", "space_group": "P2_1/c", "property": "band gap and magnetic moments under pressure", "method": {"name": "r²SCAN+U (U = 2.7 eV on Mo), from cells of slightly less and more volume with the shape and atoms relaxed, at 0 K", "program": "dft", "known_error": "In our tests of r²SCAN on nine mostly stiff crystals without moments, the gap's dE/d ln V was on average 1.0 eV from the measured one and its dE/dP 7 meV per GPa, though a soft crystal's error per GPa can be many times that, and those tests say nothing of a magnet's slopes."}, "notes": ["The remaining notes are on the crystal's structure and ground state.", "The gap in r²SCAN+U may be too narrow, but a U on Mo or W can also open a gap in a crystal that is really a metal.", "r²SCAN+U can choose the wrong magnetic order, or give one to a crystal that really has none.", "A U can give moments to a compound with one d electron that really has none, as it does the metal SrVO₃, and VO₂, whose ions really pair."], "caution": "Some of these results are doubtful; see the notes after them.", "structure": {"cell": {"a": 6.398, "b": 22.348, "c": 8.688, "beta": 126.24}, "sites": [["Ag", "4e", 0.0406, 0.1303, 0.2008], ["Mo", "4e", 0.255, 0.7091, 0.0376], ["Mo", "4e", 0.4464, 0.0635, 0.7201], ["P", "4e", 0.0209, 0.0993, 0.799], ["P", "4e", 0.3557, 0.2041, 0.5863], ["P", "4e", 0.4674, 0.5831, 0.3462], ["O", "4e", 0.0608, 0.21, 0.4599], ["O", "4e", 0.0596, 0.6602, 0.7935], ["O", "4e", 0.1341, 0.0581, 0.7264], ["O", "4e", 0.1861, 0.5666, 0.7002], ["O", "4e", 0.1925, 0.7224, 0.4424], ["O", "4e", 0.2464, 0.1132, 0.0192], ["O", "4e", 0.2799, 0.06, 0.4826], ["O", "4e", 0.3159, 0.6243, 0.1774], ["O", "4e", 0.3635, 0.5783, 0.4642], ["O", "4e", 0.4204, 0.1894, 0.4438], ["O", "4e", 0.445, 0.1534, 0.7317], ["O", "4e", 0.484, 0.0231, 0.2092], ["O", "4e", 0.4932, 0.2381, 0.1903]], "relaxed_in": "r²SCAN+U (U = 2.7 eV on Mo)", "starting_structure": "a measured one from the Crystallography Open Database"}, "values": {"gap_slope_with_pressure_meV_per_GPa": -7.5, "gap_slope_with_log_volume_eV": 0.44, "least_direct_gap_slope_with_log_volume_eV": -1.63, "log_moment_slope_with_log_volume": 0.07, "hydrostatic_bulk_modulus_GPa": 59.3}, "ground_state": {"method": "r²SCAN+U", "program": "dft", "energy_above_hull_meV_per_atom": 0, "band_gap_eV": 2.2, "magnetic_order": "ferrimagnetic"}, "notes_on_the_results": {"notes": ["With 2% less and more volume (steps of 0.02 in ln V), and the shape and atoms relaxed, in the same magnetic order, the pressure changes by +1.21 and −1.16 GPa, which is a bulk modulus of 59.3 GPa. Each 1% of volume changes a by 0.19%, b by 0.40% and c by 0.46%, and the angles too.", "The r²SCAN+U gap changes by −6 meV when squeezed and by +12 meV when stretched, so dE/d ln V is 0.44 eV and dE/dP is −7.5 meV per GPa. The two sides differ, so that slope is rough.", "The least direct gap changes by +34 meV when squeezed and by −32 meV when stretched, so its dE/d ln V is −1.63 eV and its dE/dP is 27.5 meV per GPa.", "The integral of the spin density's size, which is 0.13 μB per atom, changes by −0.13% when squeezed and by +0.16% when stretched, so d ln m/d ln V is 0.07.", "A slope of under 1 eV in the volume is within the method's error, so even its sign is unsure.", "The remaining notes are on the crystal's structure and ground state.", "Its opposed Mo moments are equal, as in an antiferromagnet, and it counts as ferrimagnetic only because no symmetry relates their sites."]}, "run_times": {"this_property": ["r²SCAN+U relaxation in a fixed cell, 9 runs (76 atoms, 40 k-points, spin-polarised): from 3.0 min (4 steps) to 7.0 min (8 steps) on 16 vCPUs, summing to 44 min.", "r²SCAN+U single point with band energies, 3 runs (76 atoms, 40 k-points, bands at 35 k-points, spin-polarised): 1.9 to 4.1 min each on 16 vCPUs, summing to 8.7 min.", "Together these used 14 vCPU-hours."]}}